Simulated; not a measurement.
{"formula": "ReB2", "space_group": "P6_3/mmc", "property": "relaxed structure and ground state", "method": {"name": "optB86b-vdW", "program": "VASP 6.6.1", "in_general": "The crystal is relaxed with density functional theory in VASP, a plane-wave PAW code, using optB86b-vdW, a nonlocal van der Waals functional, with spin. DFT starts from a learned potential's guess (PET-MAD or PET-OMat) where that lies near the starting structure, and from the starting structure too where the guess goes far. A few collinear magnetic orders are tried wherever a moment survives, and the relaxation keeps the starting symmetry unless such an order lowers it. All this is at 0 K, for perfectly ordered crystals, without zero-point energy, spin–orbit coupling or a Hubbard U. VASP gives the energies, forces and stresses, and our own optimiser moves the atoms and the cell, with the stress corrected for the finite cutoff."}, "values": {"volume_Å3_per_atom": 9.13, "density_g_per_cm3": 12.6, "formation_energy_eV_per_atom": -0.426, "band_gap_eV": 0.0, "magnetic_order": "none"}, "structure": {"cell": {"a": 2.905, "c": 7.495}, "sites": [["Re", "2c", "1/3", "2/3", 0.25], ["B", "4f", "1/3", "2/3", 0.548]], "relaxed_in": "optB86b-vdW", "starting_structure": "a measured one from the Crystallography Open Database", "before_relaxation": {"space_group": "P6_3/mmc", "cell": {"a": 2.9, "c": 7.478}, "sites": [["Re", "2c", "1/3", "2/3", 0.25], ["B", "4f", "1/3", "2/3", 0.548]]}}, "measured": ["Measured at an unlisted temperature: a = 2.900 Å and c = 7.478 Å (Acta Crystallographica, 1962; COD 2310090). The relaxed volume is 0.6% larger. In the measured cell, the relaxed fractional coordinates put every atom within 0.01 Å of its measured place."], "notes_on_the_results": {"notes": ["Relaxed ReB₂: space group P6_3/mmc, 6 atoms in the primitive cell, 9.13 Å³ per atom, 12.60 g/cm³", "Neighbours: Re has 8 B (2 at 2.23 and 6 at 2.26 Å) and 6 Re at 2.91 Å. B has 3 B at 1.83 Å and 4 Re (1 at 2.23 and 3 at 2.26 Å).", "Formation energy: −0.426 eV per atom, from hcp Re (space group P6_3/mmc) and α-rhombohedral B (space group R-3m).", "Magnetism: no moments. No lower state came from starting with parallel spins.", "Band gap (optB86b-vdW): none, so it is a metal. The density of states at the Fermi level, averaged over about 0.1 eV, is 0.21 per eV per atom."]}, "run_times": {"this_calculation": ["VASP, optB86b-vdW single point, 4 runs (6 atoms): from 34 s (605 k-points, light settings) to 74 s (605 k-points, spin-polarised, light settings) on 16 vCPUs, summing to 3.3 min.", "The learned potential PET-OMat, finite-difference Hessian to precondition DFT's relaxation (6 atoms): 8 s on 4 vCPUs (AMD EPYC).", "VASP, optB86b-vdW relaxation (6 atoms, 400 k-points, 3 steps): 59 s on 16 vCPUs (AMD EPYC).", "VASP, optB86b-vdW single point with band energies (6 atoms, 1,176 k-points, bands at 162 k-points): 75 s on 16 vCPUs (AMD EPYC).", "Together these used 89 vCPU-minutes."]}}